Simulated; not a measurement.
{"formula": "V8O15", "space_group": "P-1", "property": "surface energy and work function", "of": {"face": "(0 0 1)", "termination": "O, with V2O at 0.45 Å, O at 0.71 Å, O at 1.09 Å and O at 1.69 Å beneath it as cut"}, "method": {"name": "r²SCAN on a slab", "program": "dft", "known_error": "In our r²SCAN tests on four faces of Fe and Ni, work functions were 0.25 to 1.0 eV too low, and Fe's mean surface energy matched measurement; other magnets' are untested."}, "notes": ["The slab was started in the crystal's magnetic order, and no other was tried at the face.", "The surface stress is rough: in our test on one face of a metal, it went from 0.8 to 1.9 N/m with the mesh and the thickness.", "The moments are sizes, for each element's outermost atoms, however deep those lie. Each is within a sphere whose radius is about 0.4 of its atom's shortest bond, so a change in that bond at the face changes the value by that alone.", "The cut breaks 16.7 V–O (1.85 to 1.95 Å) bonds per nm², for the two new faces together.", "The slab's atoms weren't shaken in DFT, so any distortion that orders the orbitals at the face may have been missed. In our tests with a U on six faces whose ions have a choice of orbitals, shaking lowered two surface energies, by 12 and 23%.", "The slab is bare and stoichiometric. A learned potential (PET-OMat) chose its cut and starting positions, from which r²SCAN relaxed it. A reconstruction may have been missed, and no other thickness was tried.", "The remaining notes are on the crystal's structure and ground state.", "Without a U, r²SCAN can turn an insulating oxide or halide with moments into a metal.", "r²SCAN can give a metal moments that are too large, or that the real one lacks, and can choose the wrong order."], "caution": "Some of these results are doubtful; see the notes after them.", "structure": {"cell": {"a": 5.439, "b": 6.974, "c": 13.36, "alpha": 102.49, "beta": 97.77, "gamma": 108.84}, "sites": [["V", "2i", 0.1753, 0.1788, 0.4512], ["V", "2i", 0.1852, 0.6818, 0.4549], ["V", "2i", 0.1912, 0.5004, 0.1928], ["V", "2i", 0.2168, 0.0067, 0.1907], ["V", "2i", 0.2746, 0.3409, 0.9418], ["V", "2i", 0.2636, 0.8376, 0.9375], ["V", "2i", 0.3262, 0.6486, 0.6811], ["V", "2i", 0.3141, 0.1576, 0.6867], ["O", "2i", 0.0028, 0.8682, 0.4201], ["O", "2i", 0.0327, 0.4987, 0.3198], ["O", "2i", 0.0794, 0.2076, 0.1559], ["O", "2i", 0.0857, 0.8292, 0.0544], ["O", "2i", 0.1245, 0.5261, 0.8908], ["O", "2i", 0.1437, 0.1457, 0.7871], ["O", "2i", 0.1972, 0.8465, 0.6079], ["O", "2i", 0.2148, 0.4685, 0.5235], ["O", "2i", 0.3218, 0.1872, 0.3422], ["O", "2i", 0.3462, 0.8092, 0.2426], ["O", "2i", 0.3758, 0.5086, 0.0792], ["O", "2i", 0.4032, 0.1355, 0.9767], ["O", "2i", 0.429, 0.8335, 0.8154], ["O", "2i", 0.4621, 0.4584, 0.7179], ["O", "2i", 0.4875, 0.2002, 0.5497]], "relaxed_in": "r²SCAN", "starting_structure": "a calculated one from the Materials Project", "slab": {"atoms": 46, "thickness_A": 12.7, "surface_cell": {"a": 5.44, "b": 6.97, "gamma": 108.8}}}, "values": {"surface_energy_J_per_m2": 1.1, "work_function_eV": 4.83, "tensile_surface_stress_averaged_over_directions_N_per_m": -0.1, "outer_atoms_move_out_from_slab_middle_A": {"O": 0.18}, "moment_within_spheres_of_topmost_atoms_μB": {"V": {"least": 0.31, "greatest": 1.28}}, "their_moment_within_spheres_in_the_crystal_μB": {"V": 1.1}}, "ground_state": {"method": "r²SCAN", "program": "dft", "energy_above_hull_meV_per_atom": 1, "magnetic_order": "ferromagnetic"}, "notes_on_the_results": {"notes": ["In r²SCAN+U (U = 1 eV on V) the crystal is a metal. Here it's relaxed and cut without the U, which our slabs keep only for closed shells, or for magnets with a clear gap. The slab's d or f electrons may still have settled in other orbitals than the crystal's, which isn't checked directly.", "Another cut of this face gives 1.21 J/m²."]}, "run_times": {"this_property": ["The learned potential PET-OMat, first guess at the structure, which DFT may not use (46 atoms): 14 s on 4 vCPUs (AMD EPYC).", "The learned potential PET-OMat, screening and relaxations of candidate slabs, 5 runs: from 9 s (at most 96 atoms) to 10 min (at most 165 atoms, 9 faces) on 16 vCPUs (AMD EPYC), summing to 25 min.", "r²SCAN relaxation in a fixed cell, 5 runs (spin-polarised, cell with vacuum): from 4.0 min (46 atoms, 42 k-points, 16 steps) to 37 min (138 atoms, 21 k-points, 28 steps) on 16 vCPUs (AMD EPYC), summing to 70 min.", "r²SCAN single point, 3 runs (138 atoms, 40 k-points, spin-polarised, cell with vacuum): 5.6 to 9.8 min each on 32 vCPUs (AMD EPYC), summing to 21 min.", "r²SCAN single point, 5 runs (46 atoms, spin-polarised): from 2.0 min (80 k-points, cell with vacuum) to 5.5 min (560 k-points) on 16 vCPUs (AMD EPYC), summing to 20 min.", "Together these used 42 vCPU-hours.", "These runs were for 5 cuts of its faces together."]}}